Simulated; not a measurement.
{"material": "amorphous Zr₀.₆Sc₀.₄O₁.₈ on 4H-SiC", "family": "amorphous insulators on GaN and silicon carbide", "design": {"channel": "4H-SiC", "host": "Zr", "guest": "Sc", "share": 0.4, "nitrogen": 0}, "what": "one periodic stack of amorphous Zr₀.₆Sc₀.₄O₁.₈ and 4H-SiC(0001), with two interfaces", "formula": "Sc14Zr21C120H24O75Si120", "method": "Quenched from the melt with the learned potential PET-MAD, and partly relaxed in r²SCAN with the channel's inner planes held. The barriers use this stack's line-up, HSE06 edges for the channel, and dielectric-dependent PBE0 edges for the vibrating glass. The channel is two mirrored halves, whose backs are capped with hydrogen and face each other across a gap.", "check_against_measurements": {"summary": "Barriers for holes were compared with 18 photoemission values from three groups, mostly of simple oxides on GaN. A change of insulator within one group's values was 0.63 eV off, against 1.03 eV for predicting no change, but among the metal oxides alone it was hardly better than predicting no change. Barriers for electrons failed the same check (1.6 eV off, no better than no change), and oxynitrides, the interface's own dipole and the other properties are unchecked.", "properties": {"barrier for holes": {"bar": "missed, with an error in a change of 0.63 eV, where 0.5 was allowed and predicting no change gives 1.03", "least_change_taken_as_resolved": "0.65 eV"}}, "failed": {"barrier for electrons": "an error in a change of 1.63 eV, against a bar of 0.50 and 1.60 for predicting no change"}}, "known_limit": "Against 12 measured cases on GaN and SiC, ten of this method's conduction edges were within about 0.8 eV, as often high as low. MgO's was about 3 eV too low, and that of an oxide of Al and Ti 1.5 eV too high. So a change in the barrier for electrons between insulators was no better than predicting none.", "caveats": ["By our own rule, a cell is partly crystallised if its cations' strongest Bragg peak is over half a perfect crystal's. Glassy ones have 0.15 to 0.4 of it, and some lie between.", "The hybrid's gaps of these glasses can miss those of real films by about 2 eV either way. Silica's is 9.9 eV against a measured 8.9 (Afanas'ev and Stesmans, 2000), and MgO's barriers on GaN are 2.3 eV for holes and 0.1 for electrons, against a measured 1.2 and 2.8 (Supardan and colleagues, 2019)."], "quench_ps": 13.8, "partly_crystallised": false, "strongest_bragg_peak_of_the_cations": 0.36, "barriers_ev": {"electrons": 0.16, "holes": 2.396}, "r2scan_gap_at_one_k_point_ev": 2.069, "largest_force_left_ev_angstrom": 0.647, "structure_from_learned_potential": {"lattice_angstrom": [[9.228, 5.328, 0.0], [-9.228, 5.328, 0.0], [0.0, 0.0, 44.067]], "sites_fractional": [["Si", 0.9989, 0.5081, 0.6224], ["Si", 0.17, 0.84, 0.6223], ["Si", 0.003, 0.0038, 0.6236], ["Si", 0.1675, 0.3409, 0.6236], ["Si", 0.331, 0.6736, 0.6217], ["Si", 0.3344, 0.1729, 0.6223], ["Si", 0.5001, 0.5077, 0.6215], ["Si", 0.6684, 0.8408, 0.6209], ["Si", 0.5058, 0.0054, 0.622], ["Si", 0.6684, 0.3381, 0.6219], ["Si", 0.8307, 0.6716, 0.6216], ["Si", 0.8366, 0.1742, 0.622], ["C", 0.1648, 0.6718, 0.6074], ["C", 0.3376, 0.0069, 0.6083], ["C", 0.1674, 0.1725, 0.6089], ["C", 0.3326, 0.5052, 0.6081], ["C", 0.5008, 0.8379, 0.6074], ["C", 0.5008, 0.3392, 0.6082], ["C", 0.6661, 0.6726, 0.6073], ["C", 0.8374, 0.0064, 0.6083], ["C", 0.6696, 0.1718, 0.6074], ["C", 0.8328, 0.5053, 0.6077], ["C", 0.001, 0.8373, 0.6083], ["C", 0.0023, 0.3411, 0.6086], ["Si", 0.1659, 0.6674, 0.5648], ["Si", 0.3342, 0.0012, 0.5651], ["Si", 0.1666, 0.1676, 0.5654], ["Si", 0.3328, 0.5005, 0.565], ["Si", 0.5, 0.8341, 0.5647], ["Si", 0.4999, 0.3341, 0.565], ["Si", 0.6664, 0.6675, 0.5645], ["Si", 0.8344, 0.0012, 0.5651], ["Si", 0.6671, 0.1674, 0.5648], ["Si", 0.8334, 0.5008, 0.5648], ["Si", 0.0002, 0.834, 0.5652], ["Si", 0.0006, 0.3348, 0.5652], ["C", 0.1667, 0.5, 0.5506], ["C", 0.3333, 0.8333, 0.5506], ["C", 0.1667, 1.0, 0.5506], ["C", 0.3333, 0.3333, 0.5506], ["C", 0.5, 0.6667, 0.5506], ["C", 0.5, 0.1667, 0.5506], ["C", 0.6667, 0.5, 0.5506], ["C", 0.8333, 0.8333, 0.5506], ["C", 0.6667, 1.0, 0.5506], ["C", 0.8333, 0.3333, 0.5506], ["C", 0.0, 0.6667, 0.5506], ["C", 0.0, 0.1667, 0.5506], ["Si", 0.1667, 0.5, 0.5076], ["Si", 0.3333, 0.8333, 0.5076], ["Si", 0.1667, 1.0, 0.5076], ["Si", 0.3333, 0.3333, 0.5076], ["Si", 0.5, 0.6667, 0.5076], ["Si", 0.5, 0.1667, 0.5076], ["Si", 0.6667, 0.5, 0.5076], ["Si", 0.8333, 0.8333, 0.5076], ["Si", 0.6667, 1.0, 0.5076], ["Si", 0.8333, 0.3333, 0.5076], ["Si", 0.0, 0.6667, 0.5076], ["Si", 0.0, 0.1667, 0.5076], ["C", 0.1667, 0.6667, 0.4933], ["C", 0.3333, 0.0, 0.4933], ["C", 0.1667, 0.1667, 0.4933], ["C", 0.3333, 0.5, 0.4933], ["C", 0.5, 0.8333, 0.4933], ["C", 0.5, 0.3333, 0.4933], ["C", 0.6667, 0.6667, 0.4933], ["C", 0.8333, 0.0, 0.4933], ["C", 0.6667, 0.1667, 0.4933], ["C", 0.8333, 0.5, 0.4933], ["C", 0.0, 0.8333, 0.4933], ["C", 0.0, 0.3333, 0.4933], ["Si", 0.1667, 0.6667, 0.4505], ["Si", 0.3333, 0.0, 0.4505], ["Si", 0.1667, 0.1667, 0.4505], ["Si", 0.3333, 0.5, 0.4505], ["Si", 0.5, 0.8333, 0.4505], ["Si", 0.5, 0.3333, 0.4505], ["Si", 0.6667, 0.6667, 0.4505], ["Si", 0.8333, 0.0, 0.4505], ["Si", 0.6667, 0.1667, 0.4505], ["Si", 0.8333, 0.5, 0.4505], ["Si", 0.0, 0.8333, 0.4505], ["Si", 0.0, 0.3333, 0.4505], ["C", 1.0, 0.5, 0.4363], ["C", 0.1667, 0.8333, 0.4363], ["C", 0.0, 0.0, 0.4363], ["C", 0.1667, 0.3333, 0.4363], ["C", 0.3333, 0.6667, 0.4363], ["C", 0.3333, 0.1667, 0.4363], ["C", 0.5, 0.5, 0.4363], ["C", 0.6667, 0.8333, 0.4363], ["C", 0.5, 1.0, 0.4363], ["C", 0.6667, 0.3333, 0.4363], ["C", 0.8333, 0.6667, 0.4363], ["C", 0.8333, 0.1667, 0.4363], ["Si", 1.0, 0.5, 0.3933], ["Si", 0.1667, 0.8333, 0.3933], ["Si", 0.0, 0.0, 0.3933], ["Si", 0.1667, 0.3333, 0.3933], ["Si", 0.3333, 0.6667, 0.3933], ["Si", 0.3333, 0.1667, 0.3933], ["Si", 0.5, 0.5, 0.3933], ["Si", 0.6667, 0.8333, 0.3933], ["Si", 0.5, 1.0, 0.3933], ["Si", 0.6667, 0.3333, 0.3933], ["Si", 0.8333, 0.6667, 0.3933], ["Si", 0.8333, 0.1667, 0.3933], ["C", 0.1667, 0.6667, 0.379], ["C", 0.3333, 0.0, 0.379], ["C", 0.1667, 0.1667, 0.379], ["C", 0.3333, 0.5, 0.379], ["C", 0.5, 0.8333, 0.379], ["C", 0.5, 0.3333, 0.379], ["C", 0.6667, 0.6667, 0.379], ["C", 0.8333, 0.0, 0.379], ["C", 0.6667, 0.1667, 0.379], ["C", 0.8333, 0.5, 0.379], ["C", 0.0, 0.8333, 0.379], ["C", 0.0, 0.3333, 0.379], ["H", 0.1667, 0.6667, 0.3547], ["H", 0.3333, 0.0, 0.3547], ["H", 0.1667, 0.1667, 0.3547], ["H", 0.3333, 0.5, 0.3547], ["H", 0.5, 0.8333, 0.3547], ["H", 0.5, 0.3333, 0.3547], ["H", 0.6667, 0.6667, 0.3547], ["H", 0.8333, 0.0, 0.3547], ["H", 0.6667, 0.1667, 0.3547], ["H", 0.8333, 0.5, 0.3547], ["H", 0.0, 0.8333, 0.3547], ["H", 0.0, 0.3333, 0.3547], ["Si", 0.0012, 0.4995, 0.999], ["Si", 0.1696, 0.8384, 0.9989], ["Si", 0.9975, 0.9962, 0.9998], ["Si", 0.1671, 0.3338, 0.9994], ["Si", 0.3324, 0.6671, 0.9981], ["Si", 0.3379, 0.17, 0.0004], ["Si", 0.5031, 0.5003, 0.9996], ["Si", 0.6687, 0.832, 0.9984], ["Si", 0.5033, 0.0017, 0.0005], ["Si", 0.6681, 0.3296, 0.9998], ["Si", 0.8338, 0.6635, 0.0004], ["Si", 0.8364, 0.1668, 0.9995], ["C", 0.1675, 0.6691, 0.013], ["C", 0.3361, 0.0021, 0.0142], ["C", 0.1667, 0.1657, 0.0132], ["C", 0.335, 0.5015, 0.013], ["C", 0.5003, 0.8319, 0.0128], ["C", 0.5034, 0.3343, 0.0144], ["C", 0.6677, 0.6664, 0.0143], ["C", 0.8338, 0.9991, 0.0138], ["C", 0.6692, 0.1659, 0.0146], ["C", 0.8341, 0.4968, 0.0138], ["C", 0.0015, 0.8326, 0.014], ["C", 0.0017, 0.3339, 0.0141], ["Si", 0.1669, 0.6672, 0.0565], ["Si", 0.3337, 0.0003, 0.0571], ["Si", 0.1663, 0.1664, 0.0567], ["Si", 0.3337, 0.5007, 0.0565], ["Si", 0.4999, 0.8326, 0.0565], ["Si", 0.5008, 0.3336, 0.0571], ["Si", 0.6666, 0.6668, 0.0569], ["Si", 0.8333, 0.9997, 0.0568], ["Si", 0.6672, 0.1667, 0.0572], ["Si", 0.8334, 0.4991, 0.0568], ["Si", 0.0004, 0.8332, 0.0569], ["Si", 0.0002, 0.3334, 0.0569], ["C", 0.1667, 0.5, 0.0713], ["C", 0.3333, 0.8333, 0.0713], ["C", 0.1667, 1.0, 0.0713], ["C", 0.3333, 0.3333, 0.0713], ["C", 0.5, 0.6667, 0.0713], ["C", 0.5, 0.1667, 0.0713], ["C", 0.6667, 0.5, 0.0713], ["C", 0.8333, 0.8333, 0.0713], ["C", 0.6667, 1.0, 0.0713], ["C", 0.8333, 0.3333, 0.0713], ["C", 0.0, 0.6667, 0.0713], ["C", 0.0, 0.1667, 0.0713], ["Si", 0.1667, 0.5, 0.1143], ["Si", 0.3333, 0.8333, 0.1143], ["Si", 0.1667, 1.0, 0.1143], ["Si", 0.3333, 0.3333, 0.1143], ["Si", 0.5, 0.6667, 0.1143], ["Si", 0.5, 0.1667, 0.1143], ["Si", 0.6667, 0.5, 0.1143], ["Si", 0.8333, 0.8333, 0.1143], ["Si", 0.6667, 1.0, 0.1143], ["Si", 0.8333, 0.3333, 0.1143], ["Si", 0.0, 0.6667, 0.1143], ["Si", 0.0, 0.1667, 0.1143], ["C", 0.1667, 0.6667, 0.1286], ["C", 0.3333, 0.0, 0.1286], ["C", 0.1667, 0.1667, 0.1286], ["C", 0.3333, 0.5, 0.1286], ["C", 0.5, 0.8333, 0.1286], ["C", 0.5, 0.3333, 0.1286], ["C", 0.6667, 0.6667, 0.1286], ["C", 0.8333, 0.0, 0.1286], ["C", 0.6667, 0.1667, 0.1286], ["C", 0.8333, 0.5, 0.1286], ["C", 0.0, 0.8333, 0.1286], ["C", 0.0, 0.3333, 0.1286], ["Si", 0.1667, 0.6667, 0.1714], ["Si", 0.3333, 0.0, 0.1714], ["Si", 0.1667, 0.1667, 0.1714], ["Si", 0.3333, 0.5, 0.1714], ["Si", 0.5, 0.8333, 0.1714], ["Si", 0.5, 0.3333, 0.1714], ["Si", 0.6667, 0.6667, 0.1714], ["Si", 0.8333, 0.0, 0.1714], ["Si", 0.6667, 0.1667, 0.1714], ["Si", 0.8333, 0.5, 0.1714], ["Si", 0.0, 0.8333, 0.1714], ["Si", 0.0, 0.3333, 0.1714], ["C", 1.0, 0.5, 0.1856], ["C", 0.1667, 0.8333, 0.1856], ["C", 0.0, 0.0, 0.1856], ["C", 0.1667, 0.3333, 0.1856], ["C", 0.3333, 0.6667, 0.1856], ["C", 0.3333, 0.1667, 0.1856], ["C", 0.5, 0.5, 0.1856], ["C", 0.6667, 0.8333, 0.1856], ["C", 0.5, 1.0, 0.1856], ["C", 0.6667, 0.3333, 0.1856], ["C", 0.8333, 0.6667, 0.1856], ["C", 0.8333, 0.1667, 0.1856], ["Si", 1.0, 0.5, 0.2285], ["Si", 0.1667, 0.8333, 0.2285], ["Si", 0.0, 0.0, 0.2285], ["Si", 0.1667, 0.3333, 0.2285], ["Si", 0.3333, 0.6667, 0.2285], ["Si", 0.3333, 0.1667, 0.2285], ["Si", 0.5, 0.5, 0.2285], ["Si", 0.6667, 0.8333, 0.2285], ["Si", 0.5, 1.0, 0.2285], ["Si", 0.6667, 0.3333, 0.2285], ["Si", 0.8333, 0.6667, 0.2285], ["Si", 0.8333, 0.1667, 0.2285], ["C", 0.1667, 0.6667, 0.2429], ["C", 0.3333, 0.0, 0.2429], ["C", 0.1667, 0.1667, 0.2429], ["C", 0.3333, 0.5, 0.2429], ["C", 0.5, 0.8333, 0.2429], ["C", 0.5, 0.3333, 0.2429], ["C", 0.6667, 0.6667, 0.2429], ["C", 0.8333, 0.0, 0.2429], ["C", 0.6667, 0.1667, 0.2429], ["C", 0.8333, 0.5, 0.2429], ["C", 0.0, 0.8333, 0.2429], ["C", 0.0, 0.3333, 0.2429], ["H", 0.1667, 0.6667, 0.2671], ["H", 0.3333, 0.0, 0.2671], ["H", 0.1667, 0.1667, 0.2671], ["H", 0.3333, 0.5, 0.2671], ["H", 0.5, 0.8333, 0.2671], ["H", 0.5, 0.3333, 0.2671], ["H", 0.6667, 0.6667, 0.2671], ["H", 0.8333, 0.0, 0.2671], ["H", 0.6667, 0.1667, 0.2671], ["H", 0.8333, 0.5, 0.2671], ["H", 0.0, 0.8333, 0.2671], ["H", 0.0, 0.3333, 0.2671], ["O", 0.5882, 0.6868, 0.7701], ["O", 0.8182, 0.9828, 0.8394], ["Sc", 0.3687, 0.6502, 0.7435], ["Zr", 0.1284, 0.979, 0.6956], ["O", 0.3159, 0.9794, 0.7924], ["Sc", 0.6336, 0.9369, 0.8722], ["O", 0.2189, 0.7024, 0.9029], ["Zr", 0.1093, 0.448, 0.8085], ["O", 0.7423, 0.8364, 0.8906], ["O", 0.9709, 0.797, 0.8452], ["O", 0.734, 0.6288, 0.7204], ["Zr", 0.0383, 0.1526, 0.7477], ["O", 0.1927, 0.1958, 0.7156], ["O", 0.6658, 0.3328, 0.6589], ["O", 0.1901, 0.5661, 0.7134], ["O", 0.8332, 0.1672, 0.9627], ["O", 0.1698, 0.3505, 0.6614], ["O", 0.483, 0.7802, 0.7047], ["O", 0.166, 0.3424, 0.9622], ["Zr", 0.4858, 0.5938, 0.81], ["O", 0.0153, 0.9993, 0.6607], ["O", 0.0119, 0.4977, 0.9618], ["O", 0.3535, 0.8294, 0.7453], ["O", 0.305, 0.4781, 0.9003], ["O", 0.2823, 0.9848, 0.9056], ["Sc", 0.0222, 0.3786, 0.6907], ["O", 0.1, 0.1074, 0.8509], ["Sc", 0.1382, 0.82, 0.8771], ["Sc", 0.8605, 0.3807, 0.7599], ["Zr", 0.1762, 0.0511, 0.9352], ["O", 0.9934, 0.9803, 0.9618], ["O", 0.7133, 0.1884, 0.7741], ["O", 0.814, 0.6671, 0.6588], ["Sc", 0.3406, 0.3545, 0.6891], ["O", 0.0567, 0.7516, 0.7075], ["O", 0.8739, 0.4204, 0.7157], ["O", 0.467, 0.7468, 0.8474], ["Zr", 0.5981, 0.684, 0.692], ["Zr", 0.3378, 0.8269, 0.8132], ["O", 0.3142, 0.6256, 0.7909], ["O", 0.0006, 0.9481, 0.7332], ["O", 0.1247, 0.1735, 0.9078], ["Zr", 0.2831, 0.6058, 0.8708], ["O", 0.0455, 0.3364, 0.7691], ["Sc", 0.3464, 0.8559, 0.9352], ["Sc", 0.8032, 0.7828, 0.9367], ["O", 0.7442, 0.8798, 0.7155], ["O", 0.4162, 0.2699, 0.9023], ["Zr", 0.2782, 0.7746, 0.6947], ["O", 0.5248, 0.0141, 0.6595], ["Sc", 0.276, 0.2929, 0.8738], ["Zr", 0.5734, 0.398, 0.9322], ["Zr", 0.8409, 0.3244, 0.8708], ["O", 0.3259, 0.0024, 0.7069], ["Zr", 0.8552, 0.5964, 0.8106], ["Zr", 0.8782, 0.5863, 0.6933], ["Sc", 0.5489, 0.4343, 0.7501], ["O", 0.6693, 0.6201, 0.8305], ["Zr", 0.4922, 0.0411, 0.7592], ["O", 0.8571, 0.002, 0.7784], ["Sc", 0.3456, 0.1897, 0.7996], ["O", 0.317, 0.6676, 0.9597], ["O", 0.6783, 0.8295, 0.9616], ["O", 0.7036, 0.5779, 0.9095], ["O", 0.5399, 0.9353, 0.7962], ["O", 0.9255, 0.2935, 0.8305], ["O", 0.9174, 0.7881, 0.7879], ["O", 0.1625, 0.6387, 0.8385], ["O", 0.0277, 0.4237, 0.8935], ["O", 0.8313, 0.6574, 0.9639], ["O", 0.5104, 0.3368, 0.7087], ["Sc", 0.7462, 0.0942, 0.8094], ["O", 0.661, 0.3134, 0.9619], ["O", 0.996, 0.8783, 0.9046], ["O", 0.2713, 0.446, 0.8389], ["O", 0.9149, 0.1797, 0.7153], ["O", 0.8427, 0.1808, 0.6594], ["O", 0.4705, 0.2183, 0.763], ["O", 0.1878, 0.8658, 0.9613], ["O", 0.9908, 0.5367, 0.7913], ["O", 0.6399, 0.1204, 0.8494], ["O", 0.8274, 0.5001, 0.8532], ["O", 0.4193, 0.4092, 0.7886], ["O", 0.3243, 0.9224, 0.8526], ["Zr", 0.1493, 0.4786, 0.9345], ["Zr", 0.7189, 0.0271, 0.6917], ["O", 0.9883, 0.5114, 0.6603], ["O", 0.6723, 0.8499, 0.6584], ["O", 0.5215, 0.9684, 0.9043], ["O", 0.6105, 0.102, 0.7168], ["O", 0.3416, 0.1775, 0.9629], ["Zr", 0.5104, 0.1762, 0.6873], ["Sc", 0.6818, 0.136, 0.9346], ["Sc", 0.7759, 0.6755, 0.8705], ["O", 0.1386, 0.1275, 0.7885], ["O", 0.7355, 0.4831, 0.7746], ["O", 0.5084, 0.4901, 0.9625], ["O", 0.6633, 0.2709, 0.9012], ["O", 0.4967, 0.5185, 0.6591], ["Zr", 0.9787, 0.972, 0.8148], ["O", 0.4365, 0.5221, 0.7202], ["O", 0.5078, 0.0049, 0.9629], ["O", 0.3194, 0.6859, 0.6578], ["Zr", 0.7998, 0.8041, 0.7526], ["Zr", 0.9447, 0.033, 0.8839], ["Zr", 0.465, 0.1247, 0.876], ["O", 0.3996, 0.2225, 0.8449], ["O", 0.3374, 0.1803, 0.6604], ["O", 0.8175, 0.1224, 0.8942], ["O", 0.1827, 0.8523, 0.6592]]}, "structure_after_r2scan": {"lattice_angstrom": [[9.228, 5.328, 0.0], [-9.228, 5.328, 0.0], [0.0, 0.0, 44.067]], "sites_fractional": [["Si", 0.9968, 0.5019, 0.6223], ["Si", 0.167, 0.8339, 0.6219], ["Si", 0.0005, 0.9978, 0.6237], ["Si", 0.1653, 0.3346, 0.6234], ["Si", 0.3286, 0.6675, 0.6215], ["Si", 0.3318, 0.166, 0.622], ["Si", 0.497, 0.5012, 0.6218], ["Si", 0.6646, 0.8338, 0.6216], ["Si", 0.5041, 0.0002, 0.6216], ["Si", 0.666, 0.3333, 0.6228], ["Si", 0.8296, 0.6664, 0.6215], ["Si", 0.8338, 0.1685, 0.6221], ["C", 0.1628, 0.6666, 0.6073], ["C", 0.3353, 0.0012, 0.6082], ["C", 0.1653, 0.1671, 0.6089], ["C", 0.3306, 0.5002, 0.6081], ["C", 0.4987, 0.8327, 0.6074], ["C", 0.4988, 0.334, 0.6085], ["C", 0.6639, 0.6673, 0.6077], ["C", 0.8341, 0.0006, 0.6089], ["C", 0.668, 0.1683, 0.6076], ["C", 0.8307, 0.4999, 0.6079], ["C", 0.9991, 0.8329, 0.6081], ["C", 0.9999, 0.3355, 0.6086], ["Si", 0.1654, 0.6664, 0.5647], ["Si", 0.3338, 0.0002, 0.565], ["Si", 0.1663, 0.1667, 0.5654], ["Si", 0.3325, 0.4997, 0.565], ["Si", 0.4997, 0.8331, 0.5647], ["Si", 0.4998, 0.3334, 0.5651], ["Si", 0.6659, 0.6667, 0.5648], ["Si", 0.8337, 0.0, 0.5653], ["Si", 0.667, 0.1671, 0.5649], ["Si", 0.8329, 0.4997, 0.5649], ["Si", 0.9999, 0.8332, 0.5651], ["Si", 0.0002, 0.3339, 0.5652], ["C", 0.1667, 0.5, 0.5506], ["C", 0.3333, 0.8333, 0.5506], ["C", 0.1667, 1.0, 0.5506], ["C", 0.3333, 0.3333, 0.5506], ["C", 0.5, 0.6667, 0.5506], ["C", 0.5, 0.1667, 0.5506], ["C", 0.6667, 0.5, 0.5506], ["C", 0.8333, 0.8333, 0.5506], ["C", 0.6667, 1.0, 0.5506], ["C", 0.8333, 0.3333, 0.5506], ["C", 0.0, 0.6667, 0.5506], ["C", 0.0, 0.1667, 0.5506], ["Si", 0.1667, 0.5, 0.5076], ["Si", 0.3333, 0.8333, 0.5076], ["Si", 0.1667, 1.0, 0.5076], ["Si", 0.3333, 0.3333, 0.5076], ["Si", 0.5, 0.6667, 0.5076], ["Si", 0.5, 0.1667, 0.5076], ["Si", 0.6667, 0.5, 0.5076], ["Si", 0.8333, 0.8333, 0.5076], ["Si", 0.6667, 1.0, 0.5076], ["Si", 0.8333, 0.3333, 0.5076], ["Si", 0.0, 0.6667, 0.5076], ["Si", 0.0, 0.1667, 0.5076], ["C", 0.1667, 0.6667, 0.4933], ["C", 0.3333, 0.0, 0.4933], ["C", 0.1667, 0.1667, 0.4933], ["C", 0.3333, 0.5, 0.4933], ["C", 0.5, 0.8333, 0.4933], ["C", 0.5, 0.3333, 0.4933], ["C", 0.6667, 0.6667, 0.4933], ["C", 0.8333, 0.0, 0.4933], ["C", 0.6667, 0.1667, 0.4933], ["C", 0.8333, 0.5, 0.4933], ["C", 0.0, 0.8333, 0.4933], ["C", 0.0, 0.3333, 0.4933], ["Si", 0.1667, 0.6667, 0.4505], ["Si", 0.3333, 0.0, 0.4505], ["Si", 0.1667, 0.1667, 0.4505], ["Si", 0.3333, 0.5, 0.4505], ["Si", 0.5, 0.8333, 0.4505], ["Si", 0.5, 0.3333, 0.4505], ["Si", 0.6667, 0.6667, 0.4505], ["Si", 0.8333, 0.0, 0.4505], ["Si", 0.6667, 0.1667, 0.4505], ["Si", 0.8333, 0.5, 0.4505], ["Si", 0.0, 0.8333, 0.4505], ["Si", 0.0, 0.3333, 0.4505], ["C", 1.0, 0.5, 0.4363], ["C", 0.1667, 0.8333, 0.4363], ["C", 0.0, 0.0, 0.4363], ["C", 0.1667, 0.3333, 0.4363], ["C", 0.3333, 0.6667, 0.4363], ["C", 0.3333, 0.1667, 0.4363], ["C", 0.5, 0.5, 0.4363], ["C", 0.6667, 0.8333, 0.4363], ["C", 0.5, 1.0, 0.4363], ["C", 0.6667, 0.3333, 0.4363], ["C", 0.8333, 0.6667, 0.4363], ["C", 0.8333, 0.1667, 0.4363], ["Si", 1.0, 0.5, 0.3933], ["Si", 0.1667, 0.8333, 0.3933], ["Si", 0.0, 0.0, 0.3933], ["Si", 0.1667, 0.3333, 0.3933], ["Si", 0.3333, 0.6667, 0.3933], ["Si", 0.3333, 0.1667, 0.3933], ["Si", 0.5, 0.5, 0.3933], ["Si", 0.6667, 0.8333, 0.3933], ["Si", 0.5, 1.0, 0.3933], ["Si", 0.6667, 0.3333, 0.3933], ["Si", 0.8333, 0.6667, 0.3933], ["Si", 0.8333, 0.1667, 0.3933], ["C", 0.1667, 0.6667, 0.379], ["C", 0.3333, 0.0, 0.379], ["C", 0.1667, 0.1667, 0.379], ["C", 0.3333, 0.5, 0.379], ["C", 0.5, 0.8333, 0.379], ["C", 0.5, 0.3333, 0.379], ["C", 0.6667, 0.6667, 0.379], ["C", 0.8333, 0.0, 0.379], ["C", 0.6667, 0.1667, 0.379], ["C", 0.8333, 0.5, 0.379], ["C", 0.0, 0.8333, 0.379], ["C", 0.0, 0.3333, 0.379], ["H", 0.1667, 0.6667, 0.3547], ["H", 0.3333, 0.0, 0.3547], ["H", 0.1667, 0.1667, 0.3547], ["H", 0.3333, 0.5, 0.3547], ["H", 0.5, 0.8333, 0.3547], ["H", 0.5, 0.3333, 0.3547], ["H", 0.6667, 0.6667, 0.3547], ["H", 0.8333, 0.0, 0.3547], ["H", 0.6667, 0.1667, 0.3547], ["H", 0.8333, 0.5, 0.3547], ["H", 0.0, 0.8333, 0.3547], ["H", 0.0, 0.3333, 0.3547], ["Si", 1.0, 0.499, 0.9997], ["Si", 0.1685, 0.8357, 0.9991], ["Si", 0.003, 0.9994, 0.9997], ["Si", 0.1653, 0.3312, 0.9998], ["Si", 0.3299, 0.6617, 0.9986], ["Si", 0.336, 0.1683, 0.0005], ["Si", 0.5025, 0.4976, 0.9991], ["Si", 0.6682, 0.8356, 0.9988], ["Si", 0.5002, 0.9988, 0.9997], ["Si", 0.6684, 0.3307, 0.0006], ["Si", 0.8348, 0.6676, 0.9992], ["Si", 0.8349, 0.1667, 0.9997], ["C", 0.1672, 0.6675, 0.0134], ["C", 0.3351, 0.0009, 0.0139], ["C", 0.1684, 0.1669, 0.0141], ["C", 0.3349, 0.4984, 0.0129], ["C", 0.4986, 0.8305, 0.013], ["C", 0.502, 0.3334, 0.0144], ["C", 0.6666, 0.6673, 0.0133], ["C", 0.8353, 0.9994, 0.0135], ["C", 0.6669, 0.164, 0.0143], ["C", 0.8339, 0.5, 0.0136], ["C", 0.0015, 0.8325, 0.0139], ["C", 0.0003, 0.333, 0.0143], ["Si", 0.1667, 0.667, 0.0566], ["Si", 0.3337, 0.0001, 0.0569], ["Si", 0.1668, 0.1667, 0.057], ["Si", 0.3338, 0.4999, 0.0565], ["Si", 0.4996, 0.8324, 0.0565], ["Si", 0.5002, 0.3334, 0.0572], ["Si", 0.6664, 0.667, 0.0566], ["Si", 0.8336, 0.9996, 0.0567], ["Si", 0.6665, 0.1659, 0.0571], ["Si", 0.8336, 0.5002, 0.0567], ["Si", 0.0003, 0.8328, 0.0568], ["Si", 0.9998, 0.333, 0.057], ["C", 0.1667, 0.5, 0.0713], ["C", 0.3333, 0.8333, 0.0713], ["C", 0.1667, 1.0, 0.0713], ["C", 0.3333, 0.3333, 0.0713], ["C", 0.5, 0.6667, 0.0713], ["C", 0.5, 0.1667, 0.0713], ["C", 0.6667, 0.5, 0.0713], ["C", 0.8333, 0.8333, 0.0713], ["C", 0.6667, 1.0, 0.0713], ["C", 0.8333, 0.3333, 0.0713], ["C", 0.0, 0.6667, 0.0713], ["C", 0.0, 0.1667, 0.0713], ["Si", 0.1667, 0.5, 0.1143], ["Si", 0.3333, 0.8333, 0.1143], ["Si", 0.1667, 1.0, 0.1143], ["Si", 0.3333, 0.3333, 0.1143], ["Si", 0.5, 0.6667, 0.1143], ["Si", 0.5, 0.1667, 0.1143], ["Si", 0.6667, 0.5, 0.1143], ["Si", 0.8333, 0.8333, 0.1143], ["Si", 0.6667, 1.0, 0.1143], ["Si", 0.8333, 0.3333, 0.1143], ["Si", 0.0, 0.6667, 0.1143], ["Si", 0.0, 0.1667, 0.1143], ["C", 0.1667, 0.6667, 0.1286], ["C", 0.3333, 0.0, 0.1286], ["C", 0.1667, 0.1667, 0.1286], ["C", 0.3333, 0.5, 0.1286], ["C", 0.5, 0.8333, 0.1286], ["C", 0.5, 0.3333, 0.1286], ["C", 0.6667, 0.6667, 0.1286], ["C", 0.8333, 0.0, 0.1286], ["C", 0.6667, 0.1667, 0.1286], ["C", 0.8333, 0.5, 0.1286], ["C", 0.0, 0.8333, 0.1286], ["C", 0.0, 0.3333, 0.1286], ["Si", 0.1667, 0.6667, 0.1714], ["Si", 0.3333, 0.0, 0.1714], ["Si", 0.1667, 0.1667, 0.1714], ["Si", 0.3333, 0.5, 0.1714], ["Si", 0.5, 0.8333, 0.1714], ["Si", 0.5, 0.3333, 0.1714], ["Si", 0.6667, 0.6667, 0.1714], ["Si", 0.8333, 0.0, 0.1714], ["Si", 0.6667, 0.1667, 0.1714], ["Si", 0.8333, 0.5, 0.1714], ["Si", 0.0, 0.8333, 0.1714], ["Si", 0.0, 0.3333, 0.1714], ["C", 1.0, 0.5, 0.1856], ["C", 0.1667, 0.8333, 0.1856], ["C", 0.0, 0.0, 0.1856], ["C", 0.1667, 0.3333, 0.1856], ["C", 0.3333, 0.6667, 0.1856], ["C", 0.3333, 0.1667, 0.1856], ["C", 0.5, 0.5, 0.1856], ["C", 0.6667, 0.8333, 0.1856], ["C", 0.5, 1.0, 0.1856], ["C", 0.6667, 0.3333, 0.1856], ["C", 0.8333, 0.6667, 0.1856], ["C", 0.8333, 0.1667, 0.1856], ["Si", 1.0, 0.5, 0.2285], ["Si", 0.1667, 0.8333, 0.2285], ["Si", 0.0, 0.0, 0.2285], ["Si", 0.1667, 0.3333, 0.2285], ["Si", 0.3333, 0.6667, 0.2285], ["Si", 0.3333, 0.1667, 0.2285], ["Si", 0.5, 0.5, 0.2285], ["Si", 0.6667, 0.8333, 0.2285], ["Si", 0.5, 1.0, 0.2285], ["Si", 0.6667, 0.3333, 0.2285], ["Si", 0.8333, 0.6667, 0.2285], ["Si", 0.8333, 0.1667, 0.2285], ["C", 0.1667, 0.6667, 0.2429], ["C", 0.3333, 0.0, 0.2429], ["C", 0.1667, 0.1667, 0.2429], ["C", 0.3333, 0.5, 0.2429], ["C", 0.5, 0.8333, 0.2429], ["C", 0.5, 0.3333, 0.2429], ["C", 0.6667, 0.6667, 0.2429], ["C", 0.8333, 0.0, 0.2429], ["C", 0.6667, 0.1667, 0.2429], ["C", 0.8333, 0.5, 0.2429], ["C", 0.0, 0.8333, 0.2429], ["C", 0.0, 0.3333, 0.2429], ["H", 0.1667, 0.6667, 0.2671], ["H", 0.3333, 0.0, 0.2671], ["H", 0.1667, 0.1667, 0.2671], ["H", 0.3333, 0.5, 0.2671], ["H", 0.5, 0.8333, 0.2671], ["H", 0.5, 0.3333, 0.2671], ["H", 0.6667, 0.6667, 0.2671], ["H", 0.8333, 0.0, 0.2671], ["H", 0.6667, 0.1667, 0.2671], ["H", 0.8333, 0.5, 0.2671], ["H", 0.0, 0.8333, 0.2671], ["H", 0.0, 0.3333, 0.2671], ["O", 0.5768, 0.6467, 0.7709], ["O", 0.7999, 0.932, 0.8393], ["Sc", 0.3342, 0.6103, 0.7435], ["Zr", 0.115, 0.9528, 0.6951], ["O", 0.2985, 0.9509, 0.793], ["Sc", 0.6188, 0.8817, 0.8705], ["O", 0.1871, 0.6525, 0.9037], ["Zr", 0.0862, 0.4042, 0.8112], ["O", 0.7246, 0.7733, 0.8922], ["O", 0.942, 0.7469, 0.8461], ["O", 0.7138, 0.604, 0.7193], ["Zr", 0.0261, 0.1213, 0.7482], ["O", 0.1802, 0.1685, 0.7157], ["O", 0.6621, 0.327, 0.6602], ["O", 0.1672, 0.5361, 0.7132], ["O", 0.8262, 0.1594, 0.9629], ["O", 0.164, 0.3364, 0.6612], ["O", 0.4535, 0.7534, 0.7071], ["O", 0.1597, 0.3333, 0.9627], ["Zr", 0.4666, 0.5545, 0.8097], ["O", 0.0097, 0.989, 0.6609], ["O", 0.006, 0.4951, 0.9626], ["O", 0.3255, 0.7923, 0.7515], ["O", 0.275, 0.4425, 0.8992], ["O", 0.2823, 0.9401, 0.9048], ["Sc", 0.0051, 0.3529, 0.6894], ["O", 0.0844, 0.0595, 0.85], ["Sc", 0.1211, 0.7765, 0.8773], ["Sc", 0.8461, 0.3432, 0.7591], ["Zr", 0.1717, 0.0253, 0.9332], ["O", 0.0225, 0.002, 0.963], ["O", 0.6979, 0.1534, 0.7753], ["O", 0.815, 0.6579, 0.6584], ["Sc", 0.3271, 0.3307, 0.6887], ["O", 0.038, 0.7217, 0.706], ["O", 0.8581, 0.3926, 0.715], ["O", 0.4629, 0.7022, 0.8449], ["Zr", 0.5732, 0.6656, 0.693], ["Zr", 0.3128, 0.784, 0.8078], ["O", 0.291, 0.5795, 0.7903], ["O", 0.9818, 0.9168, 0.732], ["O", 0.0936, 0.1349, 0.9061], ["Zr", 0.283, 0.5873, 0.8706], ["O", 0.0263, 0.2979, 0.7704], ["Sc", 0.3319, 0.8199, 0.9355], ["Sc", 0.6818, 0.6745, 0.9379], ["O", 0.7189, 0.8566, 0.7174], ["O", 0.364, 0.2035, 0.903], ["Zr", 0.2526, 0.7432, 0.6938], ["O", 0.5244, 0.0071, 0.659], ["Sc", 0.2461, 0.2524, 0.8737], ["Zr", 0.5312, 0.3237, 0.9333], ["Zr", 0.804, 0.2678, 0.873], ["O", 0.3145, 0.9734, 0.7075], ["Zr", 0.8308, 0.5518, 0.8104], ["Zr", 0.8536, 0.555, 0.6921], ["Sc", 0.5327, 0.4058, 0.7504], ["O", 0.6419, 0.5627, 0.8306], ["Zr", 0.4769, 0.011, 0.7592], ["O", 0.8414, 0.9662, 0.7788], ["Sc", 0.3286, 0.1573, 0.7993], ["O", 0.3115, 0.6503, 0.9608], ["O", 0.6685, 0.8412, 0.9606], ["O", 0.645, 0.503, 0.9083], ["O", 0.5204, 0.8994, 0.7964], ["O", 0.9045, 0.2465, 0.8328], ["O", 0.8962, 0.7452, 0.7875], ["O", 0.1463, 0.5938, 0.8392], ["O", 0.9707, 0.3607, 0.8996], ["O", 0.8291, 0.6745, 0.9624], ["O", 0.4949, 0.311, 0.7092], ["Sc", 0.7293, 0.0528, 0.8096], ["O", 0.6609, 0.3194, 0.9636], ["O", 0.0119, 0.854, 0.9036], ["O", 0.2549, 0.4098, 0.8396], ["O", 0.9034, 0.1563, 0.7157], ["O", 0.8387, 0.1722, 0.6598], ["O", 0.4573, 0.1868, 0.7632], ["O", 0.1857, 0.8559, 0.9615], ["O", 0.969, 0.4931, 0.7928], ["O", 0.6195, 0.0674, 0.8504], ["O", 0.8005, 0.4474, 0.8535], ["O", 0.3957, 0.3704, 0.7874], ["O", 0.3064, 0.8687, 0.8509], ["Zr", 0.1185, 0.4495, 0.9339], ["Zr", 0.7143, 0.0131, 0.692], ["O", 0.9857, 0.5, 0.6602], ["O", 0.6614, 0.8355, 0.6594], ["O", 0.4981, 0.8637, 0.9055], ["O", 0.5992, 0.0799, 0.7171], ["O", 0.3433, 0.174, 0.9625], ["Zr", 0.4989, 0.1539, 0.6873], ["Sc", 0.6783, 0.0233, 0.9361], ["Sc", 0.7427, 0.6058, 0.8706], ["O", 0.1201, 0.0881, 0.7878], ["O", 0.719, 0.4439, 0.7734], ["O", 0.5174, 0.4919, 0.961], ["O", 0.6177, 0.2059, 0.9014], ["O", 0.4881, 0.5042, 0.6596], ["Zr", 0.9612, 0.9284, 0.8143], ["O", 0.4158, 0.4951, 0.7202], ["O", 0.4987, 0.9872, 0.9618], ["O", 0.3154, 0.6724, 0.6578], ["Zr", 0.7834, 0.7729, 0.752], ["Zr", 0.929, 0.9722, 0.8836], ["Zr", 0.4386, 0.076, 0.8733], ["O", 0.385, 0.1868, 0.8446], ["O", 0.3329, 0.1651, 0.6603], ["O", 0.7912, 0.0553, 0.8948], ["O", 0.1755, 0.8394, 0.6591]]}, "definitions": "The barrier for holes is the channel's valence edge less the insulator's, and that for electrons is the insulator's conduction edge less the channel's. By our own rule, the glass's valence edge passes over one filled level for every 20 anions, which in oxides usually puts it 0.2 to 0.7 eV under the highest, and with nitrogen can put it further. Its conduction edge passes over up to as many empty levels that are spread over fewer than ten atoms.", "run_times": ["r²SCAN and HSE06 on the channel's crystal (8 atoms): 8 s on 16 vCPUs (Intel Xeon).", "melt, quench and vibrations of the glass with PET-MAD, 6 runs (98 atoms): 1,811 to 2,428 s each on 4 vCPUs (AMD EPYC).", "r²SCAN relaxation of the glass in the DFT code, 6 runs (98 atoms): 125 to 551 s each on 16 vCPUs (AMD EPYC, Intel Xeon).", "levels of the glass in the DFT code, once with HSE06 and twice with dielectric-dependent PBE0, 6 runs (98 atoms): 196 to 336 s each on 16 vCPUs (AMD EPYC, Intel Xeon).", "melt and quench of the insulator on the channel with PET-MAD, 10 runs (278 atoms): 1,213 to 1,682 s each on 16 vCPUs (AMD EPYC).", "r²SCAN relaxation of the stack in the DFT code, 10 runs (374 atoms): 257 to 513 s each on 16 vCPUs (Intel Xeon)."]}